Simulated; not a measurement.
{"formula": "Y3RhPt2ZnSn2", "space_group": "Amm2", "property": "relaxed structure and formation energy", "method": {"name": "r²SCAN", "program": "our DFT code", "known_error": "On alloys and other crystals with few anions or none in our tests, it missed measured formation enthalpies by 0.05 eV per atom and volumes by 1.5% on average. Its competing phases and elements may have used any of our builds. Put on one zero, their energies agreed within 0.13 meV per atom in nine of ten, but about one magnetic run in fifty ended in another state."}, "notes": ["A learned potential took the relaxation's first steps, and DFT finished it. No distortion of lower symmetry was looked for, except any that an order of spins or orbitals brings, so the crystal may be unstable against one.", "The values with spin–orbit coupling rest on a further run, with no atom moved. All the others leave it out. In our tests on six compounds, our DFT code and VASP differed by 0.01 eV per atom on average in the coupling's effect on the formation energy.", "The hull is built from a list of measured and predicted phases of these elements, in the same method. Most of those were relaxed by a learned potential and then loosely by DFT, which in a few left the potential's cell as it was.", "In our tests the cohesive energies of 22 transition metals missed by 0.4 eV per atom on average, and a compound carries its elements' errors in proportion.", "The states at the Fermi level are averaged over about 0.1 eV.", "A label such as Y1 counts that element's sites, in the structure's order.", "Our list of phases has no other structure of this formula, so none was compared.", "r²SCAN puts grey tin, the reference for Sn, about 0.1 eV per atom too far below white tin, the metal (against the real difference in Mehl et al., arXiv:2010.07168). So a metal's formation energy can be about 0.1 eV too high for each Sn atom, as our fit to measured intermetallics also finds, with a wide scatter. That changes its energy above the hull only where elemental Sn is a competing phase."], "values": {"formation_energy_eV_per_atom": -1.049, "energy_above_hull_meV_per_atom": 28, "cohesive_energy_eV_per_atom": 5.18, "band_gap_eV": 0.0, "states_at_fermi_level_per_eV_per_atom": 0.69, "unenhanced_sommerfeld_coefficient_mJ_per_K2_per_mol_of_atoms": 1.62, "density_g_per_cm3": 9.46, "volume_Å3_per_atom": 20.72, "magnetic_order": "none", "formation_energy_with_spin_orbit_eV_per_atom": -1.038, "band_gap_with_spin_orbit_eV": 0.0, "states_at_fermi_level_with_spin_orbit_per_eV_per_atom": 0.6, "dimensions_of_bonding": 3, "is_polar": true, "nearest_neighbours_Å": {"Rh–Zn": 2.7, "Rh–Sn": 2.71, "Pt–Zn": 2.82, "Y–Pt": 2.94}, "neighbours": {"Y1": "4 Pt at 2.94 Å, 2 Zn at 3.07 Å, 1 Rh at 3.21 Å and 4 Sn at 3.34 Å", "Y2": "4 Pt (2 at 2.94 and 2 at 3.03 Å), 1 Rh at 2.98 Å, 2 Zn at 3.22 Å and 4 Sn (2 at 3.24 and 2 at 3.28 Å)", "Rh": "2 Zn at 2.70 Å, 4 Sn at 2.71 Å and 3 Y (2 at 2.98 and 1 at 3.21 Å)", "Pt": "1 Zn at 2.82 Å, 2 Sn at 2.86 and 2.87 Å and 6 Y (4 at 2.94 and 2 at 3.03 Å)", "Zn": "2 Rh at 2.70 Å, 2 Pt at 2.82 Å and 6 Y (2 at 3.07 and 4 at 3.22 Å)", "Sn": "2 Rh at 2.71 Å, 2 Pt at 2.86 and 2.87 Å, 6 Y (2 at 3.24, 2 at 3.28 and 2 at 3.34 Å), 1 Sn at 3.29 Å and 1 Zn at 3.35 Å"}, "shortest_distances_of_other_pairs_Å": {"Y–Y": 3.8, "Rh–Rh": 3.8, "Pt–Pt": 3.8, "Zn–Zn": 3.8}, "lowest_mixture_of_other_formulas": [{"formula": "Y3RhPt2Sn3", "space_group": "P-62m", "share_of_atoms": 0.5, "formation_energy_eV_per_atom": -1.144, "structure_is_from": "OQMD"}, {"formula": "YPtZn", "space_group": "Pnma", "share_of_atoms": 0.333, "formation_energy_eV_per_atom": -1.04, "structure_is_by_analogy": true}, {"formula": "YRhSn", "space_group": "P-62m", "share_of_atoms": 0.167, "formation_energy_eV_per_atom": -0.951, "structure_is_from": "the Materials Project"}], "energy_above_that_mixture_meV_per_atom": 28}, "structure": {"cell": {"a": 3.8, "b": 13.026, "c": 7.536}, "sites": [["Y", "2a", 0, 0, 0], ["Y", "4d", 0, 0.1971, 0.3736], ["Rh", "2a", 0, 0, 0.5745], ["Pt", "4e", 0.5, 0.1664, 0.0798], ["Zn", "2b", 0.5, 0, 0.3194], ["Sn", "4e", 0.5, 0.1263, 0.7073]], "relaxed_in": "r²SCAN", "before_relaxation": {"source": "a calculated one from the Open Quantum Materials Database", "space_group": "Amm2", "cell": {"a": 3.82, "b": 13.099, "c": 7.573}, "sites": [["Y", "2a", 0, 0, 0], ["Y", "4d", 0, 0.1974, 0.3762], ["Rh", "2a", 0, 0, 0.5774], ["Pt", "4e", 0.5, 0.1657, 0.0829], ["Zn", "2b", 0.5, 0, 0.3203], ["Sn", "4e", 0.5, 0.1271, 0.7098]]}}, "notes_on_the_results": {"notes": ["The formation energy is relative to hcp Y (ferromagnetic in r²SCAN, unlike the real metal; the moments lower that metal by about 40 meV per Y atom), fcc Rh, fcc Pt, hcp Zn and grey Sn.", "No lower state came from starting with parallel spins."]}, "run_times": {"relaxation_and_ground_state": ["The learned potential PET-MAD, first guess at the structure, which DFT may not use (9 atoms): 12 s on 4 vCPUs (AMD EPYC).", "Our DFT code, r²SCAN single point, 5 runs (9 atoms): from 13 s (168 k-points, light settings) to 30 s (480 k-points) on 4 vCPUs (AMD EPYC), summing to 2.0 min.", "Our DFT code, r²SCAN relaxation (9 atoms, 210 k-points, 5 steps): 15 s on 16 vCPUs (AMD EPYC).", "Our DFT code, r²SCAN single point with band energies (9 atoms, 256 k-points, bands at 211 k-points): 14 s on 16 vCPUs (Intel Xeon).", "Our DFT code, r²SCAN single point with density of states (9 atoms, 128 k-points, 1,024-point k-mesh for the density of states): 16 s on 16 vCPUs (AMD EPYC).", "Our DFT code, r²SCAN+SOC single point with density of states (9 atoms, 128 k-points, 1,024-point k-mesh for the density of states): 38 s on 16 vCPUs (AMD EPYC).", "Together these used 31 vCPU-minutes."]}}